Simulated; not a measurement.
{"formula": "Ba2AlH7", "space_group": "C2/c", "property": "refractive index and optical absorption", "method": {"name": "r²SCAN by independent particles, moved to HSE06's gap, without excitons, local fields, phonons or spin–orbit coupling", "program": "dft", "known_error": "In our tests on 54 crystals with direct gaps over 1.2 eV, it missed the refractive index measured below the gap by 3% on average, while Abbe numbers were about a quarter too high, and absorption near the edge was often only half the measured."}, "notes": ["The onsets share the error of HSE06's gap. In our tests on 150 semiconductors to which it gave 1 to 4 eV, HSE06 missed the measured gap by 0.3 eV on average, and was up to about 1 eV too narrow in ionic ones.", "The remaining notes are on the crystal's structure and ground state.", "The gap in r²SCAN is typically 20 to 30% too narrow, by our tests."], "structure": {"cell": {"a": 14.207, "b": 10.218, "c": 8.542, "beta": 114.83}, "sites": [["Ba", "8f", 0.0935, 0.1646, 0.0181], ["Ba", "8f", 0.1435, 0.4247, 0.4779], ["Al", "8f", 0.1759, 0.1441, 0.7006], ["H", "8f", 0.0572, 0.3965, 0.1252], ["H", "8f", 0.082, 0.0437, 0.717], ["H", "8f", 0.1008, 0.1518, 0.478], ["H", "8f", 0.1019, 0.2791, 0.7213], ["H", "8f", 0.2347, 0.2534, 0.3261], ["H", "8f", 0.2414, 0.0049, 0.6845], ["H", "8f", 0.2512, 0.3558, 0.0787]], "relaxed_in": "r²SCAN", "starting_structure": "a measured one, of the deuterated compound, from the Crystallography Open Database"}, "values": {"refractive_index_at_long_wavelengths": 1.96, "electronic_permittivity": 3.85, "refractive_index_at_589_nm": 2.03, "refractive_index_at_589_nm_by_polarisation": {"at 12° from c": 2.01, "along b": 2.03, "at 13° from a": 2.05}, "birefringence_at_long_wavelengths": 0.034, "birefringence_at_589_nm": 0.041, "abbe_number": 19, "onset_of_direct_absorption_at_1_per_μm_eV": 4.18, "onset_above_band_gap_eV": 0.18, "onset_of_direct_absorption_at_10_per_μm_eV": 4.4, "direct_absorption_at_589_nm_per_μm": 0, "efficiency_of_an_ideal_solar_cell_0.5_μm_thick_by_direct_absorption_percent": 0.0}, "ground_state": {"method": "r²SCAN", "program": "dft", "energy_above_hull_meV_per_atom": 0, "magnetic_order": "none"}, "notes_on_the_results": {"notes": ["Every transition is moved up by 0.56 eV, which makes the least direct gap 4.17 eV, as in HSE06. The band gap in HSE06 is 4.00 eV, and without phonons nothing is absorbed between the two.", "The transition across r²SCAN's least direct gap, at Γ, is weak: its Kane energy 2|p|²/m is 0.47 eV, as a mean over polarisations. The first transition at that point whose mean Kane energy is 1 eV or more lies 0.55 eV higher.", "The polarisations' onsets lie close together: their spread, from where one reaches 1 per μm to where all do, is 0.06 eV.", "Up to 11 eV, the mean ε₂, smoothed, has peaks of 5.0 at 5.4 eV and 5.2 at 7.0 eV."]}, "run_times": {"this_property": ["HSE06 single point with band energies (40 atoms, 12 k-points, bands at 5 k-points): 31 s on 16 vCPUs (AMD EPYC).", "r²SCAN single point with independent-particle optics, 2 runs (40 atoms, 36 k-points): 15 s (1 k-point for the optics, 109 empty bands) and 3.6 min (160 empty bands) on 16 vCPUs.", "Together these used 71 vCPU-minutes."]}}